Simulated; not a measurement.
{"formula": "CaTaO2N", "space_group": "Pmc2_1", "property": "the gap in a hybrid whose exact exchange follows the crystal's screening at every distance", "method": {"name": "a range-separated dielectric-dependent hybrid, starting from the crystal as relaxed in r²SCAN", "program": "dft", "run_in": "DD-RSH-CAM with spin–orbit coupling", "in_general": "DD-RSH-CAM (Chen et al., 2018, Phys. Rev. Materials 2, 073803) has full exact exchange at short range, and at long range a share 1/ε∞, by r²SCAN. Elements beyond Ni bring spin–orbit coupling, except beside some lanthanides. Zero-point motion is omitted. On 37 semiconductors without O or Cu, at measured cells, its mean error was 0.16 eV, and plain HSE06's 0.22. Many oxides' gaps are 0.5 to 1 eV too wide. The DFT code gives the permittivity, the screening and the levels. Our own scripts fit the range, and find the band edges, taking levels between the k-mesh's points from a like hybrid of shorter range.", "caveats": ["Where a band edge is made of d levels whose shell isn't full, DD-RSH-CAM's gap can be far too wide: by 1 to 3 eV in the monoxides from MnO to NiO (Liu et al., 2020, J. Phys.: Condens. Matter 32, 015502). In our tests it is 0.7 eV too wide in TiO₂, whose shell is empty, and in LiCoO₂, whose cobalt has no moment, it is 6.5 eV where HSE06 gives 4.2.", "The real crystal has O and N mixed. This is an ordered model of it."]}, "notes": ["The DFT code calculated the crystal as relaxed in r²SCAN, with no atom moved, and made its orbitals self-consistent in the dielectric-dependent hybrid DD-RSH-CAM. Here its share of exact exchange falls from 100% at short range to 16.4% at long range, and the rest is PBE's. The share is half way down when two electrons are 0.34 Å apart.", "Where a band edge is made of d levels whose shell isn't full, DD-RSH-CAM's gap can be far too wide: by 1 to 3 eV in the monoxides from MnO to NiO (Liu et al., 2020, J. Phys.: Condens. Matter 32, 015502). In our tests it is 0.7 eV too wide in TiO₂, whose shell is empty, and in LiCoO₂, whose cobalt has no moment, it is 6.5 eV where HSE06 gives 4.2."], "values": {"band_gap_by_DD-RSH-CAM_in_eV": 3.08, "excess_of_the_least_direct_gap_over_the_band_gap_by_DD-RSH-CAM_in_eV": 0.06, "electronic_permittivity_by_r²SCAN": 6.09, "inverse_range_of_the_screening_in_Å⁻¹": 1.41}, "structure": {"cell": {"a": 7.788, "b": 5.559, "c": 5.667}, "sites": [["Ca", "2a", 0, 0.2352, 0], ["Ca", "2b", 0.5, 0.2565, 0.0825], ["Ta", "4c", 0.2543, 0.2645, 0.5469], ["O", "2a", 0, 0.329, 0.5475], ["O", "2b", 0.5, 0.1531, 0.5026], ["O", "4c", 0.2034, 0.0378, 0.2348], ["N", "4c", 0.2953, 0.4643, 0.8154]], "relaxed_in": "r²SCAN", "starting_structure": "a calculated one from the Materials Project"}, "notes_on_the_results": {"notes": ["The share at long range is the inverse of the electronic permittivity, which by perturbation theory in r²SCAN is 6.09, the mean of the principal values 5.13, 5.93 and 7.22.", "The inverse range, μ = 1.41 Å⁻¹, is fitted to the screening, as calculated at 1030 wavevectors in the random-phase approximation on r²SCAN's bands.", "Band gap in DD-RSH-CAM, with spin–orbit coupling: 3.08 eV, indirect, from the zone-boundary point k = (0.5, 0, 0) to a point near k = (0.04, 0, 0). The least direct gap is 3.14 eV, at a point near k = (0.04, 0, 0). Without the coupling the band gap is 3.12 eV. The change that the coupling makes was found on a coarser k-mesh. Here k is in the reciprocal axes of the conventional cell."]}, "run_times": {"this_calculation": ["r²SCAN DFPT permittivity and Born charges with their ground state (20 atoms, 72 k-points, further k-points of its own for the field's response): 60 s on 16 vCPUs (AMD EPYC).", "RPA@r²SCAN dielectric matrix at one q-point with its ground state (20 atoms, 2 k-points, 1,024 empty bands, 150 eV screening cutoff): 15 s on 16 vCPUs (AMD EPYC).", "DD-RSH-CAM single point, 2 runs (20 atoms): 43 s (32 k-points) and 57 s (36 k-points) on 16 vCPUs (AMD EPYC).", "DD-RSH-CAM's screened stand-in single point with band energies, 2 runs (20 atoms): 55 s (32 k-points, bands at 1 k-point) and 99 s (36 k-points, bands at 4 k-points) on 16 vCPUs (AMD EPYC).", "r²SCAN+SOC single point with band energies (20 atoms, 24 k-points, with a search for the band edges over many further k-points): 29 s on 16 vCPUs (AMD EPYC).", "DD-RSH-CAM+SOC single point (20 atoms, 36 k-points): 11 min on 16 vCPUs (AMD EPYC).", "DD-RSH-CAM's screened stand-in+SOC single point with band energies (20 atoms, 36 k-points, bands at 3 k-points): 5.2 min on 32 vCPUs (AMD EPYC).", "Together these used 7.2 vCPU-hours."]}}